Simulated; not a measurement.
{"formula": "Ca5(PO4)3F", "space_group": "P6_3/m", "property": "the elastic constants, and the bulk, shear and Young's moduli", "method": {"name": "small strains, starting from the crystal as relaxed in vdW-DF-cx", "program": "VASP 6.6.1", "run_in": "vdW-DF-cx", "as_run": ["VASP strained the relaxed crystal, in vdW-DF-cx."], "in_general": "The cell is strained slightly along each independent direction, its atoms are relaxed, and the elastic constants are read from the stresses, in the ground state's own method and magnetic order. The moduli are Hill's means for a dense polycrystal at 0 K. They say how a perfect crystal gives at first, and nothing of when it yields or breaks. Our DFT code, VASP or ABINIT gives the forces and stresses, and our own scripts fit the constants to them. Outside our DFT code they also relax the atoms, and they correct VASP's stress for its cutoff."}, "notes": ["VASP strained the relaxed crystal, in vdW-DF-cx."], "structure": {"cell": {"a": 9.353, "c": 6.861}, "sites": [["Ca", "4f", "1/3", "2/3", 0.0003], ["Ca", "6h", 0.0052, 0.2476, 0.25], ["P", "6h", 0.3988, 0.3687, 0.25], ["O", "6h", 0.159, 0.6735, 0.25], ["O", "6h", 0.5322, 0.1232, 0.25], ["O", "12i", 0.0867, 0.3416, 0.5683], ["F", "2a", 0, 0, 0.25]], "relaxed_in": "vdW-DF-cx", "starting_structure": "a measured one from the Crystallography Open Database"}, "values": {"bulk_modulus_in_GPa": 90, "shear_modulus_in_GPa": 42, "Young's_modulus_in_GPa": 108}, "notes_on_the_results": {"notes": ["Elastic constants in GPa (atoms relaxed under strains of about 1%, x along a and y in the plane of a and b): C₁₁ = 145, C₁₂ = 45.8, C₁₃ = 63.7, C₃₃ = 186, C₄₄ = 31.7.", "A polycrystal, by Hill's mean: bulk modulus 90.0 GPa, shear modulus 41.5 GPa, Young's modulus 108 GPa, Poisson's ratio 0.30."]}, "run_times": {"this_calculation": ["The learned potential PET-OMat, finite-difference Hessian to precondition DFT's relaxation, 5 runs (42 atoms): 9 to 20 s each on 4 vCPUs (Intel Xeon), summing to 73 s.", "VASP, vdW-DF-cx relaxation in a fixed cell for the elastic constants, 5 runs (42 atoms, 45 k-points): from 7.4 min (3 steps) to 89 min (12 steps) on 32 vCPUs, summing to 2.5 h.", "Together these used 80 vCPU-hours."]}}